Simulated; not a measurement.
{"material": "amorphous SiO₂/largely crystalline HfO₂ with an oxide layer of 75% Sc and 25% In", "family": "dipole layers between amorphous silica and largely crystalline hafnia", "design": {"dopant": "Sc", "codopant": "In", "share": 25}, "added_cations_1e14_per_cm2": {"In": 1.81, "Sc": 5.44}, "method": "Learned potentials made this structure. NEP89 quenched the two films, and PET-MAD relaxed them, and then, with every mass set to 25 u, melted the middle of the stack at 5000 K, held it at 3200 K for 4.5 ps, cooled it to 1400 K in 9 ps and then to 100 K, and relaxed it. r²SCAN at 500 eV (PAW, Γ point, dipole correction) then relaxed it for up to 12 steps, towards 0.12 eV/Å. Atoms tagged 0 stayed where the potentials put them, and those tagged 2 moved as one body. The undoped stacks' and crystalline oxides' values were calculated beforehand in the DFT code, with the same PAW files. A threshold shift is the vacuum step of a blank, which is the same stack with a layer of HfO₂, less this stack's.", "check_against_measurements": "This method missed its check: for six elements, differences between mean shifts were 0.32 V off, where 0.25 was allowed and predicting no change gives 0.44. That supports a large change's direction, and not its size. The other quantities are unchecked. No measured shift was compared for In. Measured with Sc alone, in other stacks: −0.05 V for a whole film of its oxide, with fixed charge taken out (Adachi et al., ECS Transactions 11(4), 157, 2007).", "limits": "There is no silicon channel, gate metal or fixed charge, and the layer was put at the interface by hand. The potentials have no explicit long-range electrostatics. PET-MAD's energies favour large dipoles more than r²SCAN's do, so it probably exaggerates differences between layers. The slab's free faces can set its gap. The melt's height is fixed by an assumed volume for each oxide, which the added thickness mostly repeats.", "note": "This is one small glass. Its step scatters from glass to glass by 0.6 to 1.2 V, depending on the layer, so only the mean of many is a prediction. A state's shares are as the DFT code divides it among the atoms, and another division would give other shares.", "zero_of_the_shifts": "The blank only adds HfO₂ to HfO₂, which should shift nothing, yet its vacuum step lies 0.26 ± 0.05 V from that of the stack with no layer, for an unknown cause. So the zero of these shifts is unsure by about that much, and those from the blank were mostly more negative than the measured ones. This layer's mean shift is negative from the blank and positive from the stack with no layer, so the calculation doesn't show which way it moves a threshold.", "threshold_shift_of_all_cells_V": {"mean": -0.006, "standard_error": 0.071, "cells": 124, "mean_from_the_stack_with_no_layer": 0.261}, "r2SCAN": {"vacuum_step_hafnia_less_silica_eV": -2.452, "slab_gap_eV": 3.753, "highest_filled_state_shares": {"Si": 0.02, "O": 0.95, "Hf": 0.01, "Sc": 0.01, "In": 0.0}, "lowest_empty_state_shares": {"Si": 0.0, "O": 0.39, "Hf": 0.61, "Sc": 0.0, "In": 0.0}, "threshold_shift_V": 0.836, "largest_force_left_eV_per_angstrom": 0.435, "dopants": {"In": {"effective_coordination_number": 4.5, "oxygen_bond_angstrom": 2.096, "share_of_its_oxygens_on_Si": 0.56, "share_of_its_oxygens_on_Hf": 0.33}, "Sc": {"effective_coordination_number": 5.11, "oxygen_bond_angstrom": 2.076, "share_of_its_oxygens_on_Si": 0.46, "share_of_its_oxygens_on_Hf": 0.54}}, "Si_O_Si_bridges": 40, "oxygens_on_one_Si": 16, "O_O_bonds": 0}, "structure_from_the_learned_potentials": {"cell_angstrom": [10.5, 10.5, 29.0], "elements": "Si O Si O O O O O O Si O O O O Si Si O Si O Si O O O O Si O Si Si O O Si O O Si Si Si O O O Si O Si O O O Si Si Si Si O O O O O O O O O O O Si Si O O Si O O Si O O O O Hf O O O O O O O O O O O Hf Hf Hf O Hf O O O O O Hf Hf O O Hf O Hf O O O Hf O O O O Hf Hf O O Hf O O O O Hf Hf O O Hf Hf O O Hf O O Hf O O O Hf Hf O O O Hf O Hf O Hf O O O O Sc O Sc Sc O O O Sc O O Sc O In Sc In O O", "tags": "11101010110010101110000110000110000010011010110111100110111000100001110011112122211211121222111221212222121122212221211121121112211112211221222211111111111111111111", "positions_angstrom": [[6.109, 6.98, 10.668], [0.248, 1.15, 10.823], [1.513, 10.382, 14.528], [9.895, 1.526, 6.351], [5.89, 2.928, 13.344], [2.95, 8.216, 5.629], [2.428, 1.224, 14.605], [3.954, 6.67, 9.054], [10.491, 2.536, 13.335], [10.27, 1.199, 12.409], [7.539, 0.433, 5.582], [5.524, 9.154, 5.554], [1.463, 6.24, 14.793], [8.316, 4.594, 7.994], [7.547, 0.027, 11.735], [4.426, 3.384, 8.877], [3.044, 4.207, 12.522], [7.154, 4.834, 9.11], [2.129, 2.688, 10.467], [0.412, 2.685, 6.894], [1.203, 8.597, 7.54], [1.874, 0.763, 8.518], [1.94, 2.366, 6.478], [8.434, 2.715, 15.087], [10.356, 6.179, 15.159], [10.326, 4.081, 6.329], [7.068, 9.426, 6.024], [8.041, 10.284, 8.624], [0.317, 2.795, 8.523], [5.37, 8.405, 10.296], [3.299, 2.996, 11.527], [9.375, 7.399, 7.574], [2.1, 6.208, 7.123], [9.219, 7.242, 5.957], [4.06, 9.236, 6.283], [2.875, 1.327, 7.328], [0.474, 10.486, 13.271], [3.12, 4.274, 8.548], [8.546, 5.795, 5.632], [9.891, 3.269, 14.685], [7.344, 6.859, 11.715], [1.636, 7.568, 6.35], [9.493, 7.398, 14.552], [5.764, 4.244, 8.523], [7.43, 4.211, 10.567], [5.244, 1.456, 12.973], [8.265, 1.59, 6.459], [4.084, 8.254, 9.295], [1.485, 7.593, 10.502], [4.586, 3.262, 10.514], [7.762, 10.118, 10.178], [0.289, 7.352, 5.424], [3.415, 0.221, 6.284], [1.569, 7.339, 12.067], [2.694, 8.633, 10.04], [9.588, 9.929, 8.288], [0.786, 10.483, 16.067], [6.788, 6.423, 9.29], [6.129, 0.784, 11.788], [7.849, 1.303, 8.038], [10.303, 8.498, 8.338], [2.657, 5.803, 8.598], [1.57, 6.134, 9.733], [7.112, 9.356, 7.656], [8.732, 4.411, 6.451], [4.313, 8.902, 7.835], [8.168, 8.371, 5.423], [1.1, 1.808, 9.591], [5.008, 6.045, 11.475], [0.088, 8.196, 9.91], [4.19, 2.051, 7.974], [7.878, 3.098, 5.958], [4.471, 10.017, 18.174], [6.117, 3.502, 17.889], [0.696, 5.99, 19.701], [2.602, 0.639, 17.957], [0.753, 4.304, 23.576], [7.724, 3.268, 19.808], [4.255, 4.304, 23.576], [0.754, 9.553, 23.577], [9.506, 1.895, 21.567], [4.336, 0.753, 19.922], [2.676, 5.968, 17.714], [7.755, 9.552, 23.576], [7.821, 10.335, 18.178], [4.252, 4.58, 17.852], [5.754, 7.286, 19.484], [4.256, 9.553, 23.576], [2.422, 7.251, 19.353], [6.006, 9.87, 21.757], [6.003, 1.897, 21.567], [9.506, 9.87, 21.756], [6.425, 8.925, 18.572], [6.044, 0.849, 17.827], [7.793, 7.505, 13.541], [2.504, 8.402, 23.147], [4.252, 7.112, 23.514], [1.89, 8.439, 17.705], [9.506, 3.153, 23.149], [2.63, 3.278, 17.597], [4.255, 5.738, 22.046], [7.757, 4.303, 23.577], [7.757, 7.111, 23.517], [4.256, 1.863, 23.524], [9.743, 7.343, 19.492], [2.505, 4.622, 21.758], [4.254, 3.28, 19.568], [4.062, 8.504, 19.453], [9.506, 4.617, 21.754], [6.005, 3.152, 23.15], [9.506, 8.402, 23.148], [7.722, 0.664, 19.919], [0.755, 7.111, 23.521], [4.256, 0.491, 22.051], [2.499, 7.148, 21.563], [4.161, 5.988, 19.919], [0.756, 1.862, 23.523], [3.76, 1.675, 12.341], [7.63, 4.781, 18.178], [0.66, 10.001, 18.18], [2.507, 1.9, 21.569], [7.624, 9.27, 12.723], [9.601, 2.384, 19.479], [2.505, 3.154, 23.151], [0.783, 0.755, 19.867], [0.767, 8.574, 19.829], [2.565, 2.111, 19.452], [6.006, 4.62, 21.759], [6.006, 7.146, 21.565], [5.994, 2.196, 19.472], [7.804, 6.344, 19.659], [0.915, 3.284, 19.501], [9.442, 3.98, 18.163], [7.756, 0.488, 22.049], [0.755, 5.74, 22.047], [9.511, 1.0, 17.97], [10.372, 6.146, 16.817], [7.755, 1.861, 23.519], [0.757, 0.49, 22.05], [9.286, 8.869, 18.203], [7.757, 5.737, 22.047], [9.508, 7.145, 21.565], [6.005, 8.403, 23.147], [2.506, 9.874, 21.76], [2.496, 9.101, 14.48], [4.786, 4.526, 15.939], [5.719, 6.179, 17.851], [6.725, 3.691, 15.097], [4.33, 8.956, 16.539], [6.24, 4.575, 12.068], [4.71, 9.132, 14.605], [6.488, 8.091, 14.926], [7.513, 5.201, 16.294], [9.789, 4.862, 14.385], [5.796, 6.299, 15.615], [0.469, 3.215, 15.959], [4.099, 6.993, 14.539], [1.894, 1.861, 16.267], [5.22, 0.456, 14.229], [2.564, 7.533, 15.973], [0.837, 4.573, 17.71], [2.882, 6.137, 13.031], [6.726, 5.468, 13.919], [8.68, 1.046, 12.263]]}, "structure_after_r2SCAN": {"cell_angstrom": [10.5, 10.5, 29.0], "elements": "Si O Si O O O O O O Si O O O O Si Si O Si O Si O O O O Si O Si Si O O Si O O Si Si Si O O O Si O Si O O O Si Si Si Si O O O O O O O O O O O Si Si O O Si O O Si O O O O Hf O O O O O O O O O O O Hf Hf Hf O Hf O O O O O Hf Hf O O Hf O Hf O O O Hf O O O O Hf Hf O O Hf O O O O Hf Hf O O Hf Hf O O Hf O O Hf O O O Hf Hf O O O Hf O Hf O Hf O O O O Sc O Sc Sc O O O Sc O O Sc O In Sc In O O", "tags": "11101010110010101110000110000110000010011010110111100110111000100001110011112122211211121222111221212222121122212221211121121112211112211221222211111111111111111111", "positions_angstrom": [[6.069, 6.976, 10.603], [0.192, 1.142, 10.731], [1.468, 10.258, 14.212], [9.895, 1.526, 6.351], [5.922, 2.639, 13.195], [2.95, 8.216, 5.629], [2.312, 1.142, 14.216], [3.954, 6.67, 9.054], [10.456, 2.541, 13.212], [10.181, 1.222, 12.287], [7.539, 0.433, 5.582], [5.524, 9.154, 5.554], [1.364, 6.016, 14.874], [8.316, 4.594, 7.994], [7.663, -0.059, 11.733], [4.426, 3.384, 8.877], [3.279, 3.99, 12.537], [7.152, 4.851, 9.086], [2.137, 2.632, 10.47], [0.412, 2.685, 6.894], [1.203, 8.597, 7.54], [1.874, 0.763, 8.518], [1.94, 2.366, 6.478], [8.44, 2.533, 15.017], [10.288, 6.085, 15.225], [10.326, 4.081, 6.329], [7.068, 9.426, 6.024], [8.041, 10.284, 8.624], [0.317, 2.795, 8.523], [5.306, 8.395, 10.293], [3.35, 2.784, 11.493], [9.375, 7.399, 7.574], [2.1, 6.208, 7.123], [9.219, 7.242, 5.957], [4.06, 9.236, 6.283], [2.875, 1.327, 7.328], [0.33, 10.419, 13.053], [3.12, 4.274, 8.548], [8.546, 5.795, 5.632], [9.858, 3.174, 14.612], [7.294, 7.061, 11.625], [1.636, 7.568, 6.35], [9.515, 7.36, 14.656], [5.764, 4.244, 8.523], [7.412, 4.251, 10.556], [5.215, 1.194, 12.979], [8.265, 1.59, 6.459], [4.041, 8.261, 9.28], [1.448, 7.56, 10.494], [4.63, 3.141, 10.49], [7.754, 10.058, 10.168], [0.289, 7.352, 5.424], [3.415, 0.221, 6.284], [1.574, 7.211, 12.048], [2.649, 8.609, 10.043], [9.588, 9.929, 8.288], [0.828, 10.315, 15.765], [6.761, 6.433, 9.236], [6.095, 0.243, 11.994], [7.849, 1.303, 8.038], [10.303, 8.498, 8.338], [2.657, 5.803, 8.598], [1.562, 6.104, 9.728], [7.112, 9.356, 7.656], [8.732, 4.411, 6.451], [4.313, 8.902, 7.835], [8.168, 8.371, 5.423], [1.089, 1.796, 9.557], [4.985, 5.986, 11.399], [0.057, 8.165, 9.915], [4.19, 2.051, 7.974], [7.878, 3.098, 5.958], [4.498, 9.773, 17.783], [6.16, 3.267, 17.477], [0.831, 5.695, 19.397], [2.715, 0.468, 17.556], [0.822, 4.045, 23.181], [7.739, 3.022, 19.445], [4.323, 4.046, 23.181], [0.823, 9.295, 23.181], [9.575, 1.636, 21.172], [4.398, 0.507, 19.542], [2.7, 5.773, 17.417], [7.823, 9.294, 23.18], [7.86, 10.126, 17.739], [4.297, 4.414, 17.566], [5.83, 7.093, 19.114], [4.324, 9.294, 23.181], [2.481, 7.057, 19.011], [6.074, 9.611, 21.361], [6.072, 1.638, 21.172], [9.574, 9.611, 21.36], [6.49, 8.714, 18.184], [6.064, 0.621, 17.429], [7.983, 7.527, 13.378], [2.572, 8.144, 22.752], [4.32, 6.854, 23.119], [2.071, 8.341, 17.382], [9.574, 2.894, 22.754], [2.692, 3.109, 17.307], [4.324, 5.479, 21.651], [7.825, 4.045, 23.182], [7.826, 6.852, 23.122], [4.325, 1.604, 23.128], [9.805, 6.963, 18.851], [2.573, 4.363, 21.363], [4.337, 3.049, 19.23], [4.145, 8.286, 19.11], [9.574, 4.358, 21.359], [6.074, 2.894, 22.755], [9.574, 8.143, 22.752], [7.777, 0.422, 19.511], [0.823, 6.852, 23.125], [4.325, 0.232, 21.656], [2.568, 6.89, 21.168], [4.251, 5.748, 19.54], [0.824, 1.604, 23.127], [3.817, 1.401, 12.166], [7.666, 4.553, 17.842], [0.673, 9.762, 17.836], [2.575, 1.642, 21.173], [8.221, 9.31, 12.734], [9.612, 2.141, 19.11], [2.573, 2.896, 22.756], [0.878, 0.482, 19.484], [0.756, 8.254, 19.375], [2.654, 1.867, 19.085], [6.075, 4.362, 21.363], [6.074, 6.887, 21.169], [6.042, 1.94, 19.073], [7.866, 6.111, 19.279], [0.964, 3.0, 19.165], [9.495, 3.792, 17.895], [7.825, 0.229, 21.654], [0.823, 5.481, 21.652], [9.55, 0.802, 17.603], [10.203, 6.117, 16.949], [7.823, 1.602, 23.123], [0.825, 0.231, 21.655], [9.318, 8.68, 17.815], [7.826, 5.478, 21.652], [9.577, 6.887, 21.17], [6.073, 8.144, 22.751], [2.574, 9.615, 21.364], [2.503, 9.015, 14.138], [4.788, 4.381, 15.642], [5.759, 5.991, 17.498], [6.685, 3.471, 14.948], [4.425, 8.656, 16.176], [6.074, 4.312, 11.952], [4.693, 8.96, 14.254], [6.486, 7.963, 14.521], [7.54, 5.065, 16.0], [9.691, 4.787, 14.448], [5.809, 6.124, 15.278], [0.504, 3.055, 15.803], [4.094, 6.834, 14.226], [1.961, 1.712, 15.949], [5.059, 0.384, 14.357], [2.598, 7.416, 15.627], [0.948, 4.343, 17.558], [3.101, 6.001, 12.62], [6.651, 5.162, 13.691], [8.574, 1.22, 12.098]]}, "run_times": ["melt and quench of 2 cells with the learned potential PET-MAD, 64 runs (164 atoms): 2,433 to 5,319 s each on 4 vCPUs (AMD EPYC, Intel Xeon).", "r²SCAN relaxation, 126 runs (164 atoms): 102 to 1,076 s each on 16 vCPUs (AMD EPYC, Intel Xeon).", "HSE06 single point, 4 runs (164 atoms): 652 to 1,494 s each on 16 vCPUs (AMD EPYC, Intel Xeon)."]}